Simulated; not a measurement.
{"formula": "Rb3LaAc2S6", "space_group": "C2/m", "property": "band gap", "method": {"name": "HSE06, without phonons or spin–orbit coupling, but for the values that name the coupling", "program": "dft", "known_error": "In our tests on 150 semiconductors to which it gave 1 to 4 eV, HSE06 missed the measured gap by 0.3 eV on average, and was up to about 1 eV too narrow in ionic ones."}, "notes": ["HSE06's band edges were sought on its k-mesh, at points where the ground state's bands lie at or near their edges, and where its own levels pointed to a narrower gap. So a place that symmetry doesn't fix is usually taken from those bands, and is only rough.", "The change that spin–orbit coupling makes to the gap is from HSE06 made self-consistent with it.", "In our tests on 16 gaps under 4 eV, HSE06 with the coupling was 0.2 eV narrower than measured on average, and it can be 1 eV narrower in an ionic crystal.", "Coordinates of k are in the reciprocal axes of the conventional cell."], "values": {"band_gap_eV": 3.64, "gap_type": "indirect", "valence_top_at": "Γ", "conduction_bottom_at": "zone-boundary point k = (1, 0, 0)", "least_direct_gap_eV": 3.74, "least_direct_gap_at": "near k = (0.83, 0, 0)", "band_gap_with_spin_orbit_eV": 3.57, "least_direct_gap_with_spin_orbit_eV": 3.67}, "structure": {"cell": {"a": 19.814, "b": 4.389, "c": 9.153, "beta": 106.6}, "sites": [["Rb", "2a", 0, 0, 0], ["Rb", "4i", 0.3334, 0, 0.6662], ["La", "2c", 0, 0, 0.5], ["Ac", "4i", 0.3346, 0, 0.169], ["S", "4i", 0.1539, 0, 0.6028], ["S", "4i", 0.1759, 0, 0.0602], ["S", "4i", 0.4918, 0, 0.2822]], "relaxed_in": "r²SCAN+rVV10", "starting_structure": "a calculated one from the Alexandria database"}, "ground_state": {"method": "r²SCAN+rVV10", "program": "dft", "energy_above_hull_meV_per_atom": 3, "band_gap_eV": 3.07, "band_gap_with_spin_orbit_eV": 3.01, "magnetic_order": "none"}, "run_times": {"this_property": ["HSE06 single point with band energies, 2 runs (12 atoms, 15 k-points): 10 s (bands at 2 k-points) and 23 s (bands at 8 k-points) on 16 vCPUs.", "HSE06+SOC single point with band energies (12 atoms, 15 k-points, bands at 2 k-points): 10 min on 32 vCPUs (Intel Xeon).", "Together these used 5.5 vCPU-hours."]}}